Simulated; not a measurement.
{"formula": "CuC3NH4I", "space_group": "P-1", "property": "point defect", "of": {"defect": "P on N's site"}, "method": {"name": "HSE06 supercell at one k-point, with the atoms held where r²SCAN+rVV10 left them after a search in PBEsol, and corrected for its size", "program": "VASP 6.6.1, with our DFT code for the band gap and the permittivities, and pydefect 0.10.1 for the correction"}, "notes": ["Charges from +2 to −2 were calculated, in a supercell of 100 atoms whose images lie 10.3 Å apart. There, at one mean-value k-point, away from Γ, VASP relaxed 13 defect structures with PBEsol, and then, with r²SCAN+rVV10, the best at each charge that the defect held. A relaxation stops, often at its first step in the second functional, once it is predicted to gain under 4 meV more in the first or 8 meV in the second, and that gain is counted. One that runs out of steps may have up to 50 meV left. The size correction (after Kumagai and Oba) uses a static permittivity of 4.2 to 5.9 by axis.", "An electron that might trap itself beside it wasn't sought. Only the nearest neighbours are listed, so longer bonds may be left out.", "The remaining notes are on the crystal's structure and ground state.", "Another structure of this formula may hold other molecules, as an isomer does, and then isn't a form of the same compound.", "r²SCAN binds monovalent Cu in halides too weakly against divalent Cu and the metal, by 0.3 to 0.5 eV for each Cu atom in our tests against measurement. So it makes the real CuCl, CuBr and CuI unstable, and halides with less Cu too stable.", "r²SCAN+rVV10 puts Cu's and Ag's filled d levels too high, so such a compound's gap is typically 0.6 to 1.1 eV too narrow, and can close."], "caution": "Some of these results are doubtful; see the notes after them.", "values": {"host_band_gap_eV": 2.03, "stable_charges": [0], "transition_levels": []}, "structure": {"cell": {"a": 4.204, "b": 7.983, "c": 8.173, "alpha": 111.43, "beta": 102.87, "gamma": 93.07}, "sites": [["N", "2i", 0.1155, 0.1502, 0.1651], ["H", "2i", 0.1502, -0.0078, 0.7299], ["H", "2i", 0.2705, 0.4176, 0.032], ["H", "2i", 0.3819, 0.6455, 0.8532], ["H", "2i", 0.5077, 0.2731, 0.9037], ["Cu", "2i", 0.2769, 0.3587, 0.404], ["C", "2i", 0.0817, 0.9958, 0.8513], ["C", "2i", 0.1998, 0.1461, 0.0137], ["C", "2i", 0.4131, 0.3055, 0.0239], ["I", "2i", 0.1716, 0.6832, 0.407]], "relaxed_in": "r²SCAN+rVV10", "starting_structure": "a measured one from the Crystallography Open Database"}, "ground_state": {"method": "r²SCAN+rVV10", "program": "our DFT code", "energy_above_hull_meV_per_atom": 189, "magnetic_order": "none"}, "notes_on_the_results": {"notes": ["VASP then ran HSE06 on one of the defect's structures and on the perfect cell, with the atoms held. Those are the states that were stable in r²SCAN or might become so, and the hybrid hasn't tested any other charge. The valence-band top is the perfect cell's highest level, moved by r²SCAN's step from its k-point to the true top, and the gap of 2.0 eV is HSE06's by our DFT code. These values leave out spin–orbit coupling, which narrows the ground state's gap by 0.06 eV.", "The defect is neutral at every Fermi level, with no level found in the gap. No positive state was found to be stable in the gap. No negative state was found to be stable in the gap.", "Counting from the valence-band top, the study from r²SCAN+rVV10's energies, in the same gap, has no level in the gap.", "At a charge of 0, it has 2 C at 1.71 Å, where N had 2 C at 1.35 Å.", "At a charge of 0, HSE06 leaves a force of 1.0 eV/Å, net of any in the perfect cell, on an atom, so that state might gain up to some tenths of an eV by relaxing.", "The remaining notes are on the crystal's structure and ground state.", "Its volume ends 6% smaller than in the measured structure from which it began. The calculation leaves out thermal and zero-point expansion.", "Another structure of this formula, a measured one (COD 7217320) in space group Pcca, lies 5 meV per atom below the crystal."], "on_the_method": {"known_error": "This sort of defect wasn't checked systematically, but donors' levels deeper than 0.1 eV were 0.3 eV from measured ones on average, and anion vacancies' 0.5 eV."}}, "run_times": {"this_property": ["Our DFT code, r²SCAN single point (20 atoms, 48 k-points): 27 s on 4 vCPUs (Intel Xeon).", "Our DFT code, r²SCAN single point (20 atoms, 168 k-points): 22 s on 16 vCPUs (Intel Xeon).", "Our DFT code, r²SCAN single point with band energies, 4 runs (20 atoms): from 8 s (48 k-points, bands at 30 k-points) to 12 s (48 k-points, bands at 170 k-points) on 16 vCPUs (Intel Xeon), summing to 41 s.", "Our DFT code, HSE06 single point with band energies (20 atoms, 72 k-points, bands at 6 k-points): 5.3 min on 16 vCPUs (Intel Xeon).", "Our DFT code, r²SCAN DFPT Γ-point phonons, permittivity and Born charges with their ground state (20 atoms, 112 k-points, further k-points of its own for the field's response): 2.0 min on 16 vCPUs (Intel Xeon).", "pydefect, finite-size charge corrections, 11 runs: 2 to 3 s each on 4 vCPUs (AMD EPYC), summing to 26 s.", "Its runs, timed or not, include those on the perfect crystal, and the semilocal search for the defect's structures."]}}